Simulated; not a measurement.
{"formula": "La3Pd3Ga8", "space_group": "Immm", "property": "optical response and colour of a metal", "method": {"name": "r²SCAN", "program": "dft", "known_error": "In our tests on 21 metals, its reflectance near 633 nm missed the measured one by 4 percentage points in the median, but by 19 to 28 in copper, TiN and AuAl₂, and in an earlier test by 38 in VN."}, "notes": ["The spectrum is that of independent particles, without local fields or spin–orbit coupling. The free electrons' damping isn't calculated, but taken as 0.1 eV. The transitions between bands are smeared by 0.1 eV, and their lifetimes, which would smooth peaks and dips, are left out.", "A reflectance is a flat surface's at normal incidence, and the colour is that of its mirror reflection in daylight. They and ε are means over polarisations. The film is free-standing and has that mean ε, and the sunlight is AM1.5G. The sphere is far smaller than the wavelength, and a value for a range is a mean over photon energy.", "r²SCAN misplaces the f levels of La, so the transitions from or to them are unreliable.", "The lowest plasmon is taken as the first energy at which ε₁ rises through zero with an ε₂ under 2, or under 5 if that zero is sharp. The strongest peak of energy loss can lie far higher. Over 8 eV ε₁ often grazes zero, so the plasmon can be many eV wide, and another zero could have counted. Its energy hasn't been tested against measurement."], "structure": {"cell": {"a": 4.352, "b": 9.93, "c": 12.695}, "sites": [["La", "2a", 0, 0, 0], ["La", "4i", 0, 0, 0.3181], ["Pd", "2d", 0.5, 0, 0.5], ["Pd", "4h", 0, 0.2202, 0.5], ["Ga", "8l", 0, 0.2786, 0.1281], ["Ga", "8l", 0, 0.3671, 0.3327]], "relaxed_in": "r²SCAN", "starting_structure": "a calculated one from the Alexandria database"}, "values": {"unscreened_plasma_energy_of_free_electrons_eV": 2.76, "least_unscreened_plasma_energy_over_polarisations_eV": 2.52, "polarisation_of_plasmon_and_onset": "along a", "lowest_plasmon_eV": 13.41, "interband_onset_eV": null, "reflectance_percent": {"450 nm": 59, "550 nm": 60, "633 nm": 60, "650 nm": 60}, "permittivity_at_633_nm": {"ε1": 1.3, "ε2": 31}, "interband_ε2": {"0.5 eV": 32, "0.75 eV": 29, "1 eV": 33, "1.25 eV": 32, "1.5 eV": 33, "2 eV": 30, "3 eV": 14, "5 eV": 8.3}, "colour_CIELAB": {"L*": 82, "a*": 0, "b*": 1, "C*": 1}, "sunlight_absorbed_by_an_opaque_piece_percent": 41, "daylight_through_a_10_nm_film_percent": 16, "width_of_hyperbolic_range_eV": 0.0, "absorption_of_a_small_sphere_in_water_um2_per_um3": {"400 to 700 nm": 12, "700 to 1350 nm": 3.4}, "mean_interband_ε2_from_800_to_2500_nm": 31}, "ground_state": {"method": "r²SCAN", "program": "dft", "energy_above_hull_meV_per_atom": 61, "magnetic_order": "none"}, "notes_on_the_results": {"notes": ["The free electrons' plasma energy is 2.76 eV (3.1 along a, 2.6 along b and 2.5 along c). The plasmon is given for light polarised along a, where the crystal conducts best. That polarisation's ε₁ first rises through zero at 0.75 eV, but with an ε₂ of 20 that is too damped to count as a plasmon. The lowest zero that is sharp, or has little loss, is the plasmon at 13.41 eV.", "Up to 8 eV, the mean ε₂ of the transitions between bands has a local peak of 35 at 1.6 eV. For light polarised along a, the ε₂ of the transitions between bands is already over 1 at 0.3 eV, the lowest energy that is looked at, so no onset is given. A clear window, in which it stays under 1 just above the plasmon, is looked for only where the plasmon lies under 5 eV.", "At 633 nm, by axis, ε is 2.0 + 33i along a, −1.8 + 26i along b and 3.6 + 34i along c.", "The absorption of a small sphere of it in water has no strong, clear peak between 0.5 and 5 eV, but rises to 64 μm² per μm³ by 5 eV. The sphere's plasmon needs ε₁ near −3.5 and a small ε₂.", "From 0.41 eV to 0.74 eV, ε₁ is negative for one polarisation and positive for another, and that is the widest of several such stretches. But to count as hyperbolic it has to be larger in size than ε₂ in both, and no such range is 0.05 eV wide. Within that stretch it comes nearest at 0.61 eV, where ε is −20 + 28i along a, 20 + 29i along b and 25 + 35i along c."]}, "run_times": {"this_property": ["r²SCAN single point with independent-particle optics (14 atoms, 288 k-points, 144-point k-mesh for the optics, 227 bands, k·p interpolation between the k-points): 71 s on 16 vCPUs (AMD EPYC)."]}}